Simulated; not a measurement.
{"formula": "ScH2Br", "space_group": "R-3m", "property": "spin–orbit splittings at the band edges", "method": {"name": "r²SCAN with spin–orbit coupling", "program": "dft", "known_error": "In our tests on 11 semiconductors with no atom heavier than tellurium, r²SCAN's split-off energies were typically 5% under the measured ones (in Carrier and Wei, arXiv:cond-mat/0403409), while its gaps are usually too narrow, and its spin splittings have had only one test against measurement (Sakano et al., arXiv:1205.3005)."}, "notes": ["The bands, and so the gap, were made self-consistent with spin–orbit coupling, with no atom moved.", "The crystal has an inversion, which with time reversal keeps every level twofold, so no band's spins are split.", "Coordinates of k are in the reciprocal axes of the conventional cell."], "caution": "The crystal's structure or ground state is in some doubt; see the notes after the results.", "values": {"r²SCAN_gap_without_the_coupling_eV": 0.43, "r²SCAN_gap_with_the_coupling_eV": 0.43, "valence_top_at": "Γ", "conduction_bottom_at": "near k = (0.11, 0.11, 0.01)", "valence_spin_splitting_meV": 0, "valence_spin_splitting_coefficient_α_eV_Å": 0, "conduction_spin_splitting_meV": 0, "conduction_spin_splitting_coefficient_α_eV_Å": 0}, "structure": {"cell": {"a": 3.489, "c": 29.875}, "sites": [["Sc", "6c", 0, 0, 0.1173], ["H", "6c", 0, 0, 0.1855], ["H", "6c", 0, 0, 0.4566], ["Br", "6c", 0, 0, 0.2784]], "relaxed_in": "r²SCAN+rVV10", "starting_structure": "a guess, made by putting other elements into another crystal's structure, and relaxing or resizing it with learned potentials"}, "ground_state": {"method": "r²SCAN+rVV10", "program": "dft", "energy_above_hull_meV_per_atom": 0, "magnetic_order": "none"}, "notes_on_the_results": {"notes": ["Without the coupling, neither edge is a threefold level that lies clear of the other bands, so no split-off energy is given.", "The remaining notes are on the crystal's structure and ground state.", "In r²SCAN+rVV10, a gap as narrow as this crystal's is often half the real one, or less."]}, "run_times": {"this_property": ["r²SCAN single point, 2 runs (8 atoms): 4 s (100 k-points) and 6 s (432 k-points) on 4 vCPUs (AMD EPYC).", "r²SCAN single point with band energies, 2 runs (8 atoms, 338 k-points): 6 s (bands at 17 k-points) and 9 s (bands at 145 k-points) on 4 vCPUs (AMD EPYC).", "r²SCAN+SOC single point with band energies (8 atoms, 169 k-points, with a search for the band edges over many further k-points): 9 s on 16 vCPUs (AMD EPYC).", "Together these used 4.1 vCPU-minutes."]}}